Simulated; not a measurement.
{"material": "amorphous Co₆₅B₂₅Si₁₀", "nominal_atomic_percent": {"B": 25.0, "Co": 65.0, "Si": 10.0}, "how_its_cells_were_made": "The learned potential PET-OMat-S 1.0 cooled 4 melts of about 100 atoms (starting temperature 2400 to 2600 K) at 66 to 73 K/ps, with its pressure corrected to DFT's, to 45% of their starting temperature, and then to 300 K in a few ps. VASP, in r²SCAN at one k-point, with collinear spin from a ferromagnetic start, then relaxed each glass's atoms and volume at 0 K. So fast a quench leaves more disorder than a real glass has, and the composition may really crystallise or unmix.", "cell": "Number 3 of 4. One cell's values scatter about the glass's.", "atoms_in_the_cell": {"B": 25, "Co": 65, "Si": 10}, "structure": {"method": "A learned potential's quench, relaxed in r²SCAN by VASP.", "cubic_cell_side_angstrom": 9.826, "positions_angstrom": {"B": [[5.44, 2.8, 9.16], [5.33, 4.94, 2.69], [7.41, 6.97, 9.59], [7.85, 6.96, 2.99], [2.5, 3.76, 6.98], [1.54, 8.87, 6.47], [8.94, 3.32, 2.88], [3.74, 7.61, 8.93], [5.79, 4.29, 6.99], [3.18, 6.66, 3.74], [3.88, 1.85, 4.55], [8.47, 3.01, 8.0], [6.22, 8.06, 0.78], [0.03, 6.52, 4.83], [4.9, 9.36, 1.8], [7.96, 4.49, 0.95], [5.09, 4.67, 8.7], [0.64, 6.72, 8.3], [0.59, 1.56, 5.71], [3.09, 1.03, 9.28], [3.29, 8.7, 5.92], [2.57, 3.63, 3.34], [6.32, 1.03, 9.14], [6.09, 2.25, 2.14], [0.27, 7.36, 1.19]], "Co": [[5.21, 6.57, 3.61], [1.79, 7.67, 4.81], [0.31, 1.56, 3.66], [7.85, 6.82, 7.66], [5.04, 8.26, 7.32], [1.35, 5.46, 3.71], [8.02, 7.58, 4.91], [9.18, 6.03, 9.8], [2.93, 9.6, 1.19], [3.84, 8.73, 3.62], [5.69, 4.49, 4.88], [4.63, 1.62, 0.87], [3.94, 5.18, 7.2], [6.63, 2.51, 7.67], [3.99, 6.92, 5.56], [2.27, 0.49, 5.17], [3.49, 3.25, 8.84], [7.73, 4.12, 6.37], [0.12, 7.46, 6.58], [9.58, 3.85, 4.7], [3.44, 5.71, 9.68], [3.39, 5.25, 2.3], [7.13, 4.71, 8.88], [1.49, 1.96, 0.2], [2.43, 7.07, 7.34], [6.18, 6.28, 6.26], [7.74, 1.76, 3.1], [6.82, 0.32, 1.2], [6.27, 2.29, 5.1], [4.85, 9.24, 9.56], [9.45, 3.6, 9.62], [0.45, 3.1, 7.1], [4.61, 1.24, 8.05], [0.97, 3.52, 2.21], [2.99, 9.3, 7.88], [6.4, 8.42, 2.89], [9.02, 5.32, 2.45], [7.24, 0.15, 4.82], [6.54, 0.33, 7.06], [3.44, 4.79, 4.75], [8.49, 1.67, 6.2], [8.72, 1.09, 8.92], [4.34, 7.41, 1.38], [7.18, 2.61, 0.47], [1.56, 4.89, 8.56], [8.22, 8.02, 1.28], [0.42, 9.5, 1.26], [5.55, 6.69, 8.98], [1.86, 7.69, 9.66], [9.4, 8.32, 8.98], [1.39, 5.29, 6.1], [2.11, 7.4, 2.2], [2.68, 1.58, 2.84], [6.97, 3.95, 2.67], [2.24, 1.69, 7.41], [5.32, 0.83, 3.32], [9.77, 9.46, 5.11], [2.03, 2.88, 5.12], [5.21, 4.17, 0.81], [6.72, 6.12, 1.53], [7.1, 8.88, 8.91], [4.29, 2.88, 6.33], [4.63, 0.42, 5.73], [9.78, 7.65, 3.16], [4.58, 3.13, 3.1]], "Si": [[1.31, 5.45, 1.07], [9.29, 1.81, 1.34], [7.81, 5.38, 4.5], [1.13, 0.06, 8.91], [3.03, 3.31, 1.2], [8.56, 9.51, 3.0], [5.78, 8.32, 5.14], [9.29, 5.09, 7.63], [8.54, 9.16, 6.98], [1.55, 9.39, 3.24]]}}, "density": {"method": "The volume that VASP's r²SCAN gave after the learned potential's quench.", "known_error": "Against 31 measured amorphous metals it was 3% high on average, and its root-mean-square error in a change was 9%.", "g_per_cm3": 7.67}}